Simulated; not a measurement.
{"formula": "Cu2(OH)3Cl", "space_group": "C2/m", "property": "infrared spectrum", "method": {"name": "r²SCAN, from the harmonic vibrations at Γ and the Born charges, with those charges from Berry phases, and with the electronic permittivity in HSE06", "program": "dft", "known_error": "In our tests of r²SCAN on 200 measured infrared and Raman lines of 41 crystals, half of the frequencies were within 1.6% and nine in ten within 7%, soft ones worst, but no intensity was compared with a measurement; none of those tests was on a magnet."}, "notes": ["In our tests HSE06's electronic permittivity was 5% below the measured one in MnO, and 7 to 25% below PBEsol+U's in four oxides.", "By symmetry, the optical modes are 12Ag + 9Bg, seen in Raman spectra alone; and 13Au + 17Bu, seen in infrared spectra alone.", "Only a few kinds of bond are examined in naming a mode's motion, so it may also stretch others.", "The lines are at their harmonic, transverse frequencies, and a negative one is imaginary. Stability away from Γ wasn't calculated. Intensities are areas, averaged over directions and for a mole of the formula as it's written. A relative one has the largest as 100, and is null where symmetry forbids the line. Brackets give the direction of the field that is absorbed. Only the main shares of the kinetic energy are given.", "Harmonic stretches of bonds to H lie several per cent above the real ones.", "The remaining notes are on the crystal's structure and ground state.", "A measured crystal that otherwise matches it is reported with a distortion to a lower symmetry, which the calculated one lacks.", "r²SCAN can choose the wrong magnetic order, or give one to a crystal that really has none."], "caution": "Some of these results are doubtful; see the notes after them.", "structure": {"cell": {"a": 10.021, "b": 6.824, "c": 6.147, "beta": 116.3}, "sites": [["Cu", "2a", 0, 0, 0], ["Cu", "2c", 0, 0, 0.5], ["Cu", "4e", 0.25, 0.25, 0], ["O", "4i", 0.2179, 0, 0.1441], ["O", "8j", 0.0475, 0.193, 0.7602], ["H", "4i", 0.2634, 0, 0.3221], ["H", "8j", 0.0208, 0.3043, 0.2842], ["Cl", "4i", 0.3131, 0, 0.6914]], "relaxed_in": "r²SCAN", "starting_structure": "a calculated one from the Materials Project"}, "values": {"infrared_active_lines": 30, "strongest_line_cm-1": null, "as_calculated_for_the_unstable_structure": {"strongest_line_cm-1": 3398, "its_intensity_km_per_mol": 2043, "total_intensity_km_per_mol": 7055, "highest_polar_longitudinal_frequency_cm-1": 3531, "lines": [{"frequency_cm-1": -125, "symmetry": "Bg", "relative_intensity": null, "raman_active": true, "kinetic_energy": "O 94%", "motion": "shifts OH groups"}, {"frequency_cm-1": 86, "symmetry": "Au (∥ b)", "relative_intensity": 0, "raman_active": false, "kinetic_energy": "Cu 79%"}, {"frequency_cm-1": 104, "symmetry": "Bu (⊥ b)", "relative_intensity": 0, "raman_active": false, "kinetic_energy": "Cu 89%"}, {"frequency_cm-1": 107, "symmetry": "Au (∥ b)", "relative_intensity": 1, "raman_active": false, "kinetic_energy": "Cu 48%, Cl 46%"}, {"frequency_cm-1": 110, "symmetry": "Bu (⊥ b)", "relative_intensity": 2, "raman_active": false, "kinetic_energy": "Cl 58%, Cu 30%"}, {"frequency_cm-1": 117, "symmetry": "Ag", "relative_intensity": null, "raman_active": true, "kinetic_energy": "Cl 95%"}, {"frequency_cm-1": 117, "symmetry": "Au (∥ b)", "relative_intensity": 0, "raman_active": false, "kinetic_energy": "Cu 81%, O 16%"}, {"frequency_cm-1": 128, "symmetry": "Bg", "relative_intensity": null, "raman_active": true, "kinetic_energy": "Cl 93%"}, {"frequency_cm-1": 139, "symmetry": "Ag", "relative_intensity": null, "raman_active": true, "kinetic_energy": "Cl 93%"}, {"frequency_cm-1": 148, "symmetry": "Bu (⊥ b)", "relative_intensity": 6, "raman_active": false, "kinetic_energy": "Cl 65%, Cu 33%"}, {"frequency_cm-1": 165, "symmetry": "Au (∥ b)", "relative_intensity": 0, "raman_active": false, "kinetic_energy": "Cu 84%"}, {"frequency_cm-1": 165, "symmetry": "Bu (⊥ b)", "relative_intensity": 0, "raman_active": false, "kinetic_energy": "Cu 84%"}, {"frequency_cm-1": 177, "symmetry": "Bu (⊥ b)", "relative_intensity": 0, "raman_active": false, "kinetic_energy": "Cu 82%"}, {"frequency_cm-1": 210, "symmetry": "Bu (⊥ b)", "relative_intensity": 0, "raman_active": false, "kinetic_energy": "Cu 75%, O 16%"}, {"frequency_cm-1": 210, "symmetry": "Au (∥ b)", "relative_intensity": 1, "raman_active": false, "kinetic_energy": "Cu 67%, O 19%"}, {"frequency_cm-1": 283, "symmetry": "Bg", "relative_intensity": null, "raman_active": true, "kinetic_energy": "O 92%", "motion": "shifts OH groups"}, {"frequency_cm-1": 286, "symmetry": "Ag", "relative_intensity": null, "raman_active": true, "kinetic_energy": "O 92%", "motion": "shifts OH groups"}, {"frequency_cm-1": 289, "symmetry": "Bu (⊥ b)", "relative_intensity": 0, "raman_active": false, "kinetic_energy": "Cu 76%, O 22%", "motion": "stretches Cu–O"}, {"frequency_cm-1": 303, "symmetry": "Au (∥ b)", "relative_intensity": 4, "raman_active": false, "kinetic_energy": "O 76%, Cu 19%", "motion": "shifts OH groups"}, {"frequency_cm-1": 347, "symmetry": "Bu (⊥ b)", "relative_intensity": 5, "raman_active": false, "kinetic_energy": "O 62%, Cu 36%", "motion": "shifts OH groups"}, {"frequency_cm-1": 354, "symmetry": "Ag", "relative_intensity": null, "raman_active": true, "kinetic_energy": "O 90%", "motion": "shifts OH groups"}, {"frequency_cm-1": 361, "symmetry": "Bg", "relative_intensity": null, "raman_active": true, "kinetic_energy": "O 89%", "motion": "shifts OH groups"}, {"frequency_cm-1": 410, "symmetry": "Ag", "relative_intensity": null, "raman_active": true, "kinetic_energy": "O 91%", "motion": "shifts OH groups"}, {"frequency_cm-1": 411, "symmetry": "Au (∥ b)", "relative_intensity": 2, "raman_active": false, "kinetic_energy": "O 77%, Cu 16%", "motion": "shifts OH groups"}, {"frequency_cm-1": 412, "symmetry": "Bu (⊥ b)", "relative_intensity": 4, "raman_active": false, "kinetic_energy": "O 70%, Cu 22%", "motion": "shifts OH groups"}, {"frequency_cm-1": 456, "symmetry": "Bg", "relative_intensity": null, "raman_active": true, "kinetic_energy": "O 93%", "motion": "shifts OH groups"}, {"frequency_cm-1": 460, "symmetry": "Au (∥ b)", "relative_intensity": 3, "raman_active": false, "kinetic_energy": "O 68%, Cu 26%", "motion": "shifts OH groups"}, {"frequency_cm-1": 466, "symmetry": "Ag", "relative_intensity": null, "raman_active": true, "kinetic_energy": "O 92%", "motion": "shifts OH groups"}, {"frequency_cm-1": 482, "symmetry": "Bu (⊥ b)", "relative_intensity": 4, "raman_active": false, "kinetic_energy": "O 69%, Cu 25%", "motion": "shifts OH groups"}, {"frequency_cm-1": 491, "symmetry": "Bu (⊥ b)", "relative_intensity": 7, "raman_active": false, "kinetic_energy": "O 75%, Cu 16%", "motion": "shifts OH groups"}, {"frequency_cm-1": 498, "symmetry": "Au (∥ b)", "relative_intensity": 3, "raman_active": false, "kinetic_energy": "O 73%, Cu 19%", "motion": "shifts OH groups"}, {"frequency_cm-1": 504, "symmetry": "Ag", "relative_intensity": null, "raman_active": true, "kinetic_energy": "O 94%", "motion": "shifts OH groups"}, {"frequency_cm-1": 519, "symmetry": "Bu (⊥ b)", "relative_intensity": 2, "raman_active": false, "kinetic_energy": "O 81%", "motion": "shifts OH groups"}, {"frequency_cm-1": 673, "symmetry": "Bg", "relative_intensity": null, "raman_active": true, "kinetic_energy": "H 95%", "motion": "turns OH groups"}, {"frequency_cm-1": 723, "symmetry": "Bu (⊥ b)", "relative_intensity": 14, "raman_active": false, "kinetic_energy": "H 96%", "motion": "turns OH groups"}, {"frequency_cm-1": 735, "symmetry": "Au (∥ b)", "relative_intensity": 0, "raman_active": false, "kinetic_energy": "H 94%", "motion": "turns OH groups"}, {"frequency_cm-1": 774, "symmetry": "Ag", "relative_intensity": null, "raman_active": true, "kinetic_energy": "H 96%", "motion": "turns OH groups"}, {"frequency_cm-1": 897, "symmetry": "Bg", "relative_intensity": null, "raman_active": true, "kinetic_energy": "H 93%", "motion": "turns OH groups"}, {"frequency_cm-1": 915, "symmetry": "Bu (⊥ b)", "relative_intensity": 3, "raman_active": false, "kinetic_energy": "H 91%", "motion": "turns OH groups"}, {"frequency_cm-1": 918, "symmetry": "Au (∥ b)", "relative_intensity": 3, "raman_active": false, "kinetic_energy": "H 92%", "motion": "turns OH groups"}, {"frequency_cm-1": 945, "symmetry": "Ag", "relative_intensity": null, "raman_active": true, "kinetic_energy": "H 94%", "motion": "turns OH groups"}, {"frequency_cm-1": 977, "symmetry": "Bg", "relative_intensity": null, "raman_active": true, "kinetic_energy": "H 93%", "motion": "turns OH groups"}, {"frequency_cm-1": 990, "symmetry": "Au (∥ b)", "relative_intensity": 2, "raman_active": false, "kinetic_energy": "H 90%", "motion": "turns OH groups"}, {"frequency_cm-1": 1004, "symmetry": "Ag", "relative_intensity": null, "raman_active": true, "kinetic_energy": "H 93%", "motion": "turns OH groups"}, {"frequency_cm-1": 1015, "symmetry": "Bu (⊥ b)", "relative_intensity": 4, "raman_active": false, "kinetic_energy": "H 91%", "motion": "turns OH groups"}, {"frequency_cm-1": 3398, "symmetry": "Bu (⊥ b)", "relative_intensity": 100, "raman_active": false, "kinetic_energy": "H 94%", "motion": "stretches O–H"}, {"frequency_cm-1": 3401, "symmetry": "Ag", "relative_intensity": null, "raman_active": true, "kinetic_energy": "H 94%", "motion": "stretches O–H"}, {"frequency_cm-1": 3455, "symmetry": "Bg", "relative_intensity": null, "raman_active": true, "kinetic_energy": "H 94%", "motion": "stretches O–H"}, {"frequency_cm-1": 3456, "symmetry": "Au (∥ b)", "relative_intensity": 82, "raman_active": false, "kinetic_energy": "H 94%", "motion": "stretches O–H"}, {"frequency_cm-1": 3488, "symmetry": "Bu (⊥ b)", "relative_intensity": 90, "raman_active": false, "kinetic_energy": "H 94%", "motion": "stretches O–H"}, {"frequency_cm-1": 3497, "symmetry": "Ag", "relative_intensity": null, "raman_active": true, "kinetic_energy": "H 94%", "motion": "stretches O–H"}]}}, "ground_state": {"method": "r²SCAN", "program": "dft", "energy_above_hull_meV_per_atom": 6, "magnetic_order": "ferrimagnetic"}, "notes_on_the_results": {"notes": ["The second strongest line, at 3488 cm⁻¹, is 90% as strong as the strongest, so a small error could make them change places. No line or strength counts as a value, since the structure is unstable.", "The Born charges, as means over directions and each element's atoms, are 1.90 for Cu, −1.38 for O, 0.57 for H and −1.36 for Cl. A line's dipole needn't follow from the mean Born charges, since their principal values run from 1.43 to 2.63 for Cu, from −1.60 to −1.08 for O and from 0.12 to 1.40 for H.", "An imaginary frequency means that in r²SCAN the crystal would distort along that vibration. Moving the atoms along the vibration at 125i cm⁻¹ would lower the space group to P-1.", "The remaining notes are on the crystal's structure and ground state.", "The crystal lies 6 meV per atom above another structure of this formula, one from the Materials Project in space group P2_1/c.", "Its opposed Cu moments are equal, as in an antiferromagnet, and it counts as ferrimagnetic only because no symmetry relates their sites.", "Without a U, the gap in r²SCAN of a compound with moments on an open d shell can be several times too narrow."]}, "run_times": {"this_property": ["r²SCAN finite-difference Γ-point phonons with their ground state (18 atoms, 192 k-points, spin-polarised): 13 min on 16 vCPUs (Intel Xeon).", "r²SCAN single point with Berry-phase polarisation, 32 runs (18 atoms, 6×6×6 k-mesh, spin-polarised): 15 to 48 s each on 16 vCPUs (Intel Xeon), summing to 17 min.", "HSE06 single point (18 atoms, 48 k-points, spin-polarised): 42 s on 16 vCPUs (Intel Xeon).", "HSE06 DFPT permittivity and Born charges with their ground state (18 atoms, 48 k-points, further k-points of its own for the field's response, spin-polarised): 7.0 min on 32 vCPUs (Intel Xeon).", "Together these used 12 vCPU-hours."]}}